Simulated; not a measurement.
{"series": "TiCl4* + SiCl3* → TiCl3* + SiCl4*, on the clean faces of conductors", "what_changes": "the face", "about": "These values are gathered from the members' own records, and the series may have further members that aren't given here. A pair of members is compared in the methods that have both. The methods disagree on it if two put it in opposite orders, each by more than any stated margin, and it's otherwise too close to tell if one is within that margin. Signs are counted likewise. A percentage is null where the mean size is within the margin. Agreement between methods doesn't show that they're right.", "quantities": [{"quantity": "the reaction's energy, in eV", "methods_and_checks": ["Plane-wave PAW DFT. rev-vdW-DF2 made the structures and vibrations, from starts that learned potentials proposed, and r²SCAN+rVV10, optB88-vdW and RPBE are single points on those structures. optB88-vdW is close kin to rev-vdW-DF2, so their agreement shows little, and RPBE has no dispersion, so it binds large fragments too weakly. A star marks what is adsorbed. Each fragment is alone in its cell on a clean face, where a film that grows is crowded and rough. Energies are electronic, with no zero-point energy unless they say so. Against 9 binding energies of H, O and small molecules on Ru, Rh and Ir, derived from measurements, the mean absolute error was 0.33 eV (29% of the mean size) in rev-vdW-DF2, 0.49 (43%) in r²SCAN+rVV10, 0.33 (29%) in optB88-vdW and 0.29 (25%) in RPBE. In rev-vdW-DF2, all of them were too strong. RPBE's error is mostly that of NH₃ and two alkanes, which it binds too weakly or not at all. In rev-vdW-DF2, 7 differences between them of over 0.2 eV (0.61 on average) were 25% off, and 100% had the right sign. So rev-vdW-DF2 missed our pass mark (0.2 eV and 25%, with differences under 50% off and 85% right in sign). Trends between faces are barely tested. No measured case had a halogen, a precursor or a large ligand, or was on Mo or a compound. In all 26 whole reactions that were checked against tabulated enthalpies (of metal halides, carbonyls and RuO₄), all four methods put the way from the gaseous precursor to the film too far uphill, by a mean 1.6 to 1.9 eV a molecule (47% to 57% of the mean size). Their spread doesn't show this error, and how it's shared among the steps is unknown."], "members": [{"member": "C49-TiSi₂(021)", "note": "TiCl4* is taken as it lands from the gas, with no full bond from its Ti to the slab. A form with one may be much lower, and may be the one in which it lands on another face. SiCl4* is taken as it lands from the gas, with no full bond from its Si to the slab. A form with one may be much lower, and may be the one in which it lands on another face. TiCl3* moves an atom of the slab by 1.33 Å, so it doesn't simply lie on the face as that was cut.", "rev-vdW-DF2": -0.18, "r²SCAN+rVV10": -0.26, "optB88-vdW": -0.14, "RPBE": 0.28}, {"member": "C54-TiSi₂(111)", "note": "SiCl4* is taken as it lands from the gas, with no full bond from its Si to the slab. A form with one may be much lower, and may be the one in which it lands on another face.", "rev-vdW-DF2": 0.67, "r²SCAN+rVV10": 0.53, "optB88-vdW": 0.55, "RPBE": -0.17}, {"member": "C54-TiSi₂(131)", "note": "SiCl4* is taken as it lands from the gas, with no full bond from its Si to the slab. A form with one may be much lower, and may be the one in which it lands on another face.", "rev-vdW-DF2": 1.53, "r²SCAN+rVV10": 1.36, "optB88-vdW": 1.39, "RPBE": 0.77}, {"member": "TiSi(210)", "note": "SiCl4* is taken as it lands from the gas, with no full bond from its Si to the slab. A form with one may be much lower, and may be the one in which it lands on another face.", "rev-vdW-DF2": 1.61, "r²SCAN+rVV10": 1.41, "optB88-vdW": 1.57, "RPBE": 0.95}, {"member": "Ti₅Si₃(0001)", "note": "TiCl4* has no spin in r²SCAN+rVV10, which would make the slab a stronger magnet. Its energy includes rev-vdW-DF2's change with spin less the clean slab's, of -0.01 eV. TiCl4* had the program's warning on its electronic state: unconfirmed state. SiCl3* has no spin in r²SCAN+rVV10, which would make the slab a stronger magnet. Its energy includes rev-vdW-DF2's change with spin less the clean slab's, of -0.01 eV. SiCl3* had the program's warning on its electronic state: unconfirmed state. TiCl3* has no spin in r²SCAN+rVV10, which would make the slab a stronger magnet. Its energy includes rev-vdW-DF2's change with spin less the clean slab's, of -0.03 eV. TiCl3* had the program's warning on its electronic state: changed order, unconfirmed state. SiCl4* has no spin in r²SCAN+rVV10, which would make the slab a stronger magnet. Its energy includes rev-vdW-DF2's change with spin less the clean slab's, of -0.02 eV. SiCl4* had the program's warning on its electronic state: unconfirmed state.", "rev-vdW-DF2": 0.17, "r²SCAN+rVV10": 0.25, "optB88-vdW": 0.22, "RPBE": 0.24}], "agreement": {"margin": 0.05, "all methods but RPBE": {"on_each_member's_sign": {"agree": 5, "disagree": 0}, "on_each_pair's_order": {"agree": 9, "disagree": 0, "too_close_to_tell": 1}}, "all methods": {"on_each_member's_sign": {"agree": 3, "disagree": 2}, "on_each_pair's_order": {"agree": 6, "disagree": 2, "too_close_to_tell": 2}}, "r²SCAN+rVV10 against rev-vdW-DF2": {"on_each_member's_sign": {"agree": 5, "disagree": 0}, "on_each_pair's_order": {"agree": 9, "disagree": 0, "too_close_to_tell": 1}, "mean_difference": -0.102, "mean_absolute_difference_as_percent_of_the_mean_size": 16.1, "mean_absolute_difference_in_changes_between_members_as_percent_of_their_mean_size": 13.2}, "optB88-vdW against rev-vdW-DF2": {"on_each_member's_sign": {"agree": 5, "disagree": 0}, "on_each_pair's_order": {"agree": 10, "disagree": 0}, "mean_difference": -0.042, "mean_absolute_difference_as_percent_of_the_mean_size": 9.4, "mean_absolute_difference_in_changes_between_members_as_percent_of_their_mean_size": 10.9}, "RPBE against rev-vdW-DF2": {"on_each_member's_sign": {"agree": 3, "disagree": 2}, "on_each_pair's_order": {"agree": 7, "disagree": 2, "too_close_to_tell": 1}, "mean_difference": -0.346, "mean_absolute_difference_as_percent_of_the_mean_size": 67.1, "mean_absolute_difference_in_changes_between_members_as_percent_of_their_mean_size": 69.4}}}, {"quantity": "the barrier, as the rise from the reactants to the highest of them, the top and the products, in eV", "methods_and_checks": ["Plane-wave PAW DFT. rev-vdW-DF2 made the structures and vibrations, from starts that learned potentials proposed, and r²SCAN+rVV10, optB88-vdW and RPBE are single points on those structures. optB88-vdW is close kin to rev-vdW-DF2, so their agreement shows little, and RPBE has no dispersion, so it binds large fragments too weakly. A star marks what is adsorbed. Each fragment is alone in its cell on a clean face, where a film that grows is crowded and rough. Energies are electronic, with no zero-point energy unless they say so. Against 15 barriers of small molecules on Ru, Rh, Ir and NiAl, derived from measurements (three are those of functionals that match molecular beams, one of them RPBE), the mean absolute error was 0.41 eV (46% of the mean size) in rev-vdW-DF2, 0.50 (55%) in r²SCAN+rVV10, 0.35 (39%) in optB88-vdW and 0.16 (18%) in RPBE. On average rev-vdW-DF2 put the 7 from the gas 0.56 eV (77%) too low, the 5 splittings on the surface 0.29 eV (31%) too low and the 3 recombinations 0.28 eV (22%) too high. In rev-vdW-DF2, 29 differences between them of over 0.2 eV (0.87 on average) were 58% off, and 86% had the right sign. So rev-vdW-DF2 missed our pass mark (0.2 eV and 25%, with differences under 50% off and 85% right in sign). RPBE met it. Trends between faces are barely tested. No measured case had a halogen, a precursor or a large ligand, or was on Mo or a silicide. In all 26 whole reactions that were checked against tabulated enthalpies (of metal halides, carbonyls and RuO₄), all four methods put the way from the gaseous precursor to the film too far uphill, by a mean 1.6 to 1.9 eV a molecule (47% to 57% of the mean size). Their spread doesn't show this error, and how it's shared among the steps is unknown."], "members": [{"member": "C49-TiSi₂(021)", "note": "On the lowest proposed path DFT couldn't converge this step's saddle, so the barrier is only an estimate, which may be too high or too low. Further bonds part past its top. TiCl4* is taken as it lands from the gas, with no full bond from its Ti to the slab. A form with one may be much lower, and may be the one in which it lands on another face. SiCl4* is taken as it lands from the gas, with no full bond from its Si to the slab. A form with one may be much lower, and may be the one in which it lands on another face. TiCl3* moves an atom of the slab by 1.33 Å, so it doesn't simply lie on the face as that was cut. ", "r²SCAN+rVV10": 0.03, "optB88-vdW": 0.0, "RPBE": 0.28}, {"member": "C54-TiSi₂(111)", "note": "Further bonds part past its top. SiCl4* is taken as it lands from the gas, with no full bond from its Si to the slab. A form with one may be much lower, and may be the one in which it lands on another face.", "rev-vdW-DF2": 1.04, "r²SCAN+rVV10": 1.06, "optB88-vdW": 0.95, "RPBE": 0.84}, {"member": "C54-TiSi₂(131)", "note": "Further bonds part past its top. SiCl4* is taken as it lands from the gas, with no full bond from its Si to the slab. A form with one may be much lower, and may be the one in which it lands on another face.", "rev-vdW-DF2": 1.53, "r²SCAN+rVV10": 1.52, "optB88-vdW": 1.4, "RPBE": 1.42}, {"member": "TiSi(210)", "note": "SiCl4* is taken as it lands from the gas, with no full bond from its Si to the slab. A form with one may be much lower, and may be the one in which it lands on another face.", "rev-vdW-DF2": 2.02, "r²SCAN+rVV10": 1.97, "optB88-vdW": 2.01, "RPBE": 2.06}, {"member": "Ti₅Si₃(0001)", "note": "TiCl4* has no spin in r²SCAN+rVV10, which would make the slab a stronger magnet. Its energy includes rev-vdW-DF2's change with spin less the clean slab's, of -0.01 eV. TiCl4* had the program's warning on its electronic state: unconfirmed state. SiCl3* has no spin in r²SCAN+rVV10, which would make the slab a stronger magnet. Its energy includes rev-vdW-DF2's change with spin less the clean slab's, of -0.01 eV. SiCl3* had the program's warning on its electronic state: unconfirmed state. TiCl3* has no spin in r²SCAN+rVV10, which would make the slab a stronger magnet. Its energy includes rev-vdW-DF2's change with spin less the clean slab's, of -0.03 eV. TiCl3* had the program's warning on its electronic state: changed order, unconfirmed state. SiCl4* has no spin in r²SCAN+rVV10, which would make the slab a stronger magnet. Its energy includes rev-vdW-DF2's change with spin less the clean slab's, of -0.02 eV. SiCl4* had the program's warning on its electronic state: unconfirmed state. The top has no spin in r²SCAN+rVV10, which would make the slab a stronger magnet. Its energy includes rev-vdW-DF2's change with spin less the clean slab's, of -0.02 eV. The top had the program's warning on its electronic state: changed order, unconfirmed state.", "rev-vdW-DF2": 2.72, "r²SCAN+rVV10": 2.99, "optB88-vdW": 2.66, "RPBE": 2.67}]}]}